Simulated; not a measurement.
{"formula": "NbB", "space_group": "Cmcm", "property": "relaxed structure and ground state", "method": {"name": "SCAN", "program": "VASP 6.6.1", "in_general": "The crystal is relaxed with density functional theory in VASP, a plane-wave PAW code, using SCAN, a meta-GGA functional, with spin. DFT starts from a learned potential's guess (PET-MAD or PET-OMat) where that lies near the starting structure, and from the starting structure too where the guess goes far. A few collinear magnetic orders are tried wherever a moment survives, and the relaxation keeps the starting symmetry unless such an order lowers it. All this is at 0 K, for perfectly ordered crystals, without zero-point energy, spin–orbit coupling, a Hubbard U or long-range dispersion forces. VASP gives the energies, forces and stresses, and our own optimiser moves the atoms and the cell, with the stress corrected for the finite cutoff."}, "structure": {"cell": {"a": 3.301, "b": 8.732, "c": 3.16}, "sites": [["Nb", "4c", 0, 0.1454, 0.25], ["B", "4c", 0, 0.4417, 0.25]], "relaxed_in": "SCAN", "starting_structure": "a measured one from the Crystallography Open Database", "before_relaxation": {"space_group": "Cmcm", "cell": {"a": 3.298, "b": 8.724, "c": 3.166}, "sites": [["Nb", "4c", 0, 0.146, 0.25], ["B", "4c", 0, 0.444, 0.25]]}}, "values": {"volume_Å3_per_atom": 11.39, "density_g_per_cm3": 7.56, "formation_energy_eV_per_atom": -0.804, "band_gap_eV": 0.0, "magnetic_order": "none"}, "measured": ["Measured at an unlisted temperature: a = 3.298 Å, b = 8.724 Å and c = 3.166 Å (Acta Chemica Scandinavica, 1950; COD 1511254). The relaxed volume is the same. In the measured cell, the relaxed fractional coordinates put every atom within 0.02 Å of its measured place."], "notes_on_the_results": {"notes": ["Relaxed NbB: space group Cmcm, 4 atoms in the primitive cell, 11.39 Å³ per atom, 7.56 g/cm³", "Neighbours: Nb has 7 B (4 at 2.41, 2 at 2.43 and 1 at 2.59 Å) and 10 Nb at 2.93 to 3.30 Å. B has 2 B at 1.88 Å (114° apart) and 7 Nb (4 at 2.41, 2 at 2.43 and 1 at 2.59 Å).", "Formation energy: −0.804 eV per atom, from bcc Nb (space group Im-3m) and α-rhombohedral B (space group R-3m).", "Magnetism: no moments. No lower state came from starting with parallel spins.", "Band gap (SCAN): none, so it is a metal. Its electrons could fill whole bands, but these overlap the next by at least 1.81 eV. The density of states at the Fermi level, averaged over about 0.1 eV, is 0.23 per eV per atom."]}, "run_times": {"this_calculation": ["VASP, SCAN single point, 3 runs (4 atoms, light settings): from 43 s (480 k-points) to 2.9 min (480 k-points, spin-polarised) on 4 vCPUs (AMD EPYC), summing to 4.8 min.", "The learned potential PET-OMat, finite-difference Hessian to precondition DFT's relaxation, 2 runs (4 atoms): 5 to 11 s each on 4 vCPUs (AMD EPYC).", "VASP, SCAN relaxation (4 atoms, 400 k-points, 3 steps): 1.8 min on 4 vCPUs (AMD EPYC).", "VASP, SCAN relaxation (4 atoms, 2,304 k-points, 4 steps): 2.2 min on 16 vCPUs (Intel Xeon).", "VASP, SCAN single point with band energies (4 atoms, 972 k-points, bands at 375 k-points): 4.2 min on 4 vCPUs (AMD EPYC).", "Together these used 80 vCPU-minutes."]}}